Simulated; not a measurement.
{"formula": "YPdAl4Ge2", "space_group": "R-3m", "property": "electric field gradients and quadrupole couplings", "method": {"name": "r²SCAN", "program": "our DFT code", "known_error": "In our tests on 74 crystals, 83 quadrupole couplings of various elements lay typically 10% from the measured ones, and within 25% four times in five, though small ones can be far off."}, "notes": ["The gradients are for atoms at rest. Vzz is the tensor's principal value of largest size. A coupling is the size of eQVzz/h, for the isotope's tabulated quadrupole moment Q (Stone, IAEA, INDC(NDS)-0833, 2021). A site's number counts its element's sites in the structure's order.", "The gradient at Pd is what is left of large parts that cancel. In our repeats of gradients over 0.3 × 10²¹ V/m² that passed our other checks, our DFT code's and VASP's sizes differed by over a quarter at 3 of 36 sites of Pd and 12 of 55 of Pt."], "caution": "Some of these results are doubtful; see the notes after them.", "structure": {"cell": {"a": 4.146, "c": 31.274}, "sites": [["Y", "3a", 0, 0, 0], ["Pd", "3b", 0, 0, 0.5], ["Al", "6c", 0, 0, 0.1917], ["Al", "6c", 0, 0, 0.4196], ["Ge", "6c", 0, 0, 0.2776]], "relaxed_in": "r²SCAN", "starting_structure": "a calculated one, made by putting other elements into a structure from the Materials Project or the Crystallography Open Database and relaxing it with the learned potential PET-OMat"}, "values": {"sites": {"Y": {"Vzz_1e21_V_per_m2": 0.94, "asymmetry": 0.0}, "Pd": {"Vzz_1e21_V_per_m2": -1.23, "asymmetry": 0.0, "isotope": "105Pd", "quadrupole_coupling_size_MHz": 19.7, "highest_NQR_line_MHz": 5.9}, "Al1": {"Vzz_1e21_V_per_m2": 2.34, "asymmetry": 0.0, "Vzz_axis": "along c (towards a neighbouring Ge)", "isotope": "27Al", "quadrupole_coupling_size_MHz": 8.3, "highest_NQR_line_MHz": 2.49}, "Al2": {"Vzz_1e21_V_per_m2": -2.14, "asymmetry": 0.0, "Vzz_axis": "along c (towards a neighbouring Pd)", "isotope": "27Al", "quadrupole_coupling_size_MHz": 7.58, "highest_NQR_line_MHz": 2.27}, "Ge": {"Vzz_1e21_V_per_m2": -1.67, "asymmetry": 0.0, "isotope": "73Ge", "quadrupole_coupling_size_MHz": 7.91, "highest_NQR_line_MHz": 1.32}}}, "ground_state": {"method": "r²SCAN", "program": "our DFT code", "energy_above_hull_meV_per_atom": 0, "magnetic_order": "none"}, "notes_on_the_results": {"notes": ["By Löwdin's projections, Al1's p orbital along the axis of Vzz holds 0.59 electrons, and the two across it 0.75 each on average; Al2's p orbital along the axis of Vzz holds 0.79 electrons, and the two across it 0.59 each on average. These counts move charge from anions to cations, so they compare only between sites with like neighbours, and to about 0.03 electron. In our tests an imbalance of under 0.2 electron followed the gradient poorly.", "At Y, Pd and Ge, a coarser mesh of k-points may change the gradient by up to a quarter, or by 0.04 × 10²¹ V/m² where it is small."]}, "run_times": {"this_property": ["Our DFT code, r²SCAN single point with electric field gradients (8 atoms, 2,646 k-points): 12 s on 16 vCPUs (AMD EPYC).", "Our DFT code, r²SCAN single point with electric field gradients (8 atoms, 1,250 k-points): 20 s on 4 vCPUs (AMD EPYC).", "Our DFT code, r²SCAN single point (8 atoms, 722 k-points): 15 s on 4 vCPUs (AMD EPYC).", "Together these used 5.5 vCPU-minutes."]}}